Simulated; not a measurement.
{"formula": "CaHfNi10", "space_group": "Pmmm", "property": "orbital make-up of the electronic states", "method": {"name": "r²SCAN, with Löwdin's projections of the states", "program": "our DFT code", "known_error": "In our tests on 61 crystals, our DFT code and VASP agreed within 0.05 eV on a centre and 1 point on a share nine times in ten, but another choice of orbitals often changes a share by 10 to 60% of itself, and typically moves a centre by 0.1 eV, or by 0.3 for an early metal's d and 0.7 for a metal's p."}, "notes": ["Our DFT code projects the states on free atoms' orbitals, made orthogonal by Löwdin's method, and our own script averages over energy, so counts and shares are approximate.", "A shell's centre is the mean energy of the middle 80% of its filled states, over all its element's atoms, and its marks are the means around their 10% and 90% points. Its count includes its share of the bonds, so a formally empty shell has one too.", "Energies are from the Fermi level, and states are counted down to −12 eV, or −17 for Hf 5d. A shell may have gaps between its marks, so its centre is a mean and needn't be a level. Weight in a distant band can pull a mark far out, and the centre too.", "Densities of states are of both spins, and are converged to about 5%, except beside narrow peaks and in dips. Those at the Fermi level are averaged over about 0.1 eV, so beside a steep edge they take in its tail.", "The rest of the states lies in shells that aren't named, such as most elements' outer s, or in no orbital, as between the atoms. Most metals' empty p shells aren't projected on, so their neighbours' counts and shares take in part of that weight.", "The empty d shell of Ca is projected on for the shares, and not for the counts.", "The d shell of Ca is wide enough to take in part of the neighbours' states, so its weight at the Fermi level can be too high.", "These states are calculated without spin–orbit coupling, which would split Hf 5d.", "The remaining notes are on the crystal's structure and ground state.", "r²SCAN can give a metal moments that are too large, or that the real one lacks, and can choose the wrong order."], "structure": {"cell": {"a": 3.903, "b": 4.776, "c": 8.275}, "sites": [["Ca", "1a", 0, 0, 0], ["Hf", "1g", 0, 0.5, 0.5], ["Ni", "1d", 0.5, 0, 0.5], ["Ni", "1f", 0.5, 0.5, 0], ["Ni", "2q", 0, 0, 0.341], ["Ni", "2r", 0, 0.5, 0.1775], ["Ni", "4v", 0.5, 0.2564, 0.2598]], "relaxed_in": "r²SCAN", "starting_structure": "a calculated one from the Alexandria database"}, "values": {"filled_shells": {"Hf 5d": {"electrons_per_atom": 3.0, "centre_eV": -3.05, "lower_mark_eV": -5.2, "upper_mark_eV": -0.9}, "Ni 3d": {"electrons_per_atom": 8.9, "centre_eV": -2.04, "lower_mark_eV": -3.8, "upper_mark_eV": -0.6}}, "states_at_the_fermi_level_per_eV_per_atom": 0.75, "mean_states_per_eV_per_atom_in_ranges_from_the_fermi_level": {"−1.5 to 0 eV": 2.01, "−0.3 to 0 eV": 0.84, "0 to 0.3 eV": 0.72, "0 to 1.5 eV": 0.6}, "shares_at_the_fermi_level_percent": {"Ni 3d": 80, "Hf 5d": 4, "Ca 3d": 2, "the rest": 14}, "states_at_the_fermi_level_per_eV_per_atom_of_its_element": {"Ca 3d": 0.16, "Hf 5d": 0.39, "Ni 3d": 0.72}}, "ground_state": {"method": "r²SCAN", "program": "our DFT code", "energy_above_hull_meV_per_atom": 33, "magnetic_order": "ferromagnetic"}, "notes_on_the_results": {"notes": ["Within 1.5 eV of the Fermi level the density of states, per eV and atom and averaged over about 0.1 eV, is highest (2.74) at −0.95 eV. Within 1.5 eV of the Fermi level it is lowest (0.43) at +0.80 eV."]}, "run_times": {"this_property": ["Our DFT code, r²SCAN single point with density of states, 2 runs (12 atoms, 360 k-points, 1,904-point k-mesh for the density of states, spin-polarised): 1.8 to 1.9 min each on 16 vCPUs (Intel Xeon).", "Of these, the runs added for the analysis of the shells (methods run: r²SCAN) used 29 vCPU-minutes.", "Of these, the runs added for the analysis of the Fermi level (methods run: r²SCAN) used 30 vCPU-minutes.", "A calculation may also rest on runs that weren't added for it."]}}